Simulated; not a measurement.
{"title": "H₂O breaking the last Si–Ge back bond of (*Ge)SiH₂(OH), on Ge(111), with one H on each top Ge atom", "sort": "cleavage of the last back bond", "process": "chemical etching, by neutral molecules or atoms in a vacuum, with no ions, light or solvent", "equation": "(*Ge)SiH₂(OH) + H₂O(g) → *GeH + SiH₂(OH)₂(g)", "notation": "A star marks an atom that is bound to the rest of the solid, a dot a dangling bond, and (g) one molecule or atom in the gas.", "surface": "Ge(111), with one H on each top Ge atom. In place of one H, a further Si atom with H, H and OH was bound to the surface.", "molecules": ["H₂O, water"], "series": [{"series": "A molecule breaks one of a surface atom's bonds (the proton's relay: none; the surface: Ge(111), with one H on each top Ge atom; the site: 1; the bond: to *Ge (a back bond); the atom's end groups: H₂(OH); the atom's bonds to the solid: 1; the added atom: Si)", "what_changes": "the etchant", "here": "H₂O"}, {"series": "A molecule breaks one of a surface atom's bonds (the etchant: H₂O; the proton's relay: none; the surface: Ge(111), with one H on each top Ge atom; the site: 1; the bond: to *Ge (a back bond); the atom's bonds to the solid: 1; the added atom: Si)", "what_changes": "the atom's end groups", "here": "H₂(OH)"}], "method": {"slab": "The slab was cut from the bulk crystal, with 3 bilayers and an H-capped back. The lowest bilayer and its H are held. For this record DFT relaxed all but the 27 held atoms of the slab's 76 (Ge₅₄SiH₂₀O), in a periodic cell of 12.00 by 12.00 Å at 120° (1.25 nm²) that is 27.5 Å high. The cell's sides and the held atoms' places were set beforehand, with our DFT code, another plane-wave PAW code.", "dft": "Plane-wave PAW DFT in VASP 6.6.1, with a cutoff of 500 eV, a 2×2 mesh of k-points shifted from Γ by 0.5 and 0.5 of a step, Gaussian smearing of 0.01 eV and a dipole correction. Each gas is one molecule in a box, at the same cutoff. The PAW datasets are VASP's Ge_GW, Ge_d, H_GW, O_GW_new and Si, whose projectors are applied in real space on slabs. Of an element's two, the one with the d shell as valence is for its atoms in the bonds that the search named, those that leave, those bound to N, O or F before the step, and a gas's. Structures were converged on r²SCAN+rVV10's own forces, to 0.045 eV/Å unless a doubt says otherwise, by our optimiser, in which a learned potential only chooses the next point. Each energy is then a single point from a fresh start, with its total moment held at a whole number. Where a closed shell on a slab had orbitals that polarise easily, or a narrow gap, a start with opposed moments was tried too, and a triplet if that won, if the gap was narrow or, in r²SCAN+rVV10, if one atom had filled and empty levels close together. A molecule with a small gap was tried at other total moments. Other methods began from r²SCAN+rVV10's moments, and on a slab kept an open shell's total. The lowest state is given, and that search can miss a lower one. The values in HSE06-D3(BJ), rev-vdW-DF2 and RPBE are such single points on r²SCAN+rVV10's structures, and not those methods' own minima or saddles. RPBE has no dispersion term, so can put a state that dispersion binds, as it does a large adsorbed molecule, far too high. Short launches in RPBE start each run, seed its spins, and print the charges of r²SCAN+rVV10's orbitals, which they then hold still. Their energies and forces, of which VASP can warn, aren't used. HSE06's exact exchange is on VASP's coarser grid (PRECFOCK = Fast), which by an estimate puts about 1% of such cases off by 0.02 to 0.05 eV, or over 10% of a small value.", "search": "Paths were searched with the potential PET-MAD (PET-MAD-S 1.6, learned from r²SCAN without spin), with D3(BJ) added. From 1 choice of reacting atoms it relaxed 112 poses with the bonds half made, tried to climb from 17 of them to saddles, and drove the bonds from 10 other starts, and found 14 paths, repeats included. 6 of the lowest paths were then tried in DFT. The record gives one that runs downhill from the gas if there is one, and otherwise the lowest, preferring those without side reactions. Each saddle has a negative curvature in DFT, and was followed down on both sides. A lower path, or another reaction altogether, may exist. Any barrier between the gas and the path's start wasn't searched for in DFT. Beside those counts, a second search from 40 new starts, with another learned potential, offered DFT no further path. The lowest product was also sought by a second search, from new starts.", "clusters": "A value “on a cluster” is the slab's in HSE06-D3(BJ), plus the named method's less HSE06-D3(BJ)'s on H14Ge4O2Si, which is cut from each structure around the reacting atoms, with H on its 9 cut bonds. A gas is its own cluster. Those runs are PySCF's, all-electron and scalar-relativistic (X2C), with density fitting and no counterpoise correction. The functionals are in x2c-TZVPPall with added diffuse functions, and the VV10 and rVV10 terms are evaluated on densities that were converged without them. CCSD(T) is on restricted Hartree–Fock orbitals in x2c-TZVPPall, with a frozen core, and without the empty natural orbitals that MP2 and HSE06 hardly fill. MP2 adds those orbitals and the step to x2c-QZVPPall with diffuse functions, without extrapolating. Whatever the cluster leaves out, such as most of a molecule's binding by dispersion, stays the hybrid's. As a test of the cut, the change from r²SCAN+rVV10 to HSE06-D3(BJ) in the barrier differs by 0.02 eV between cluster and slab, or 2% of that value. In six steps of deposition, ωB97M-V's values on a cluster lay a mean 0.07 eV (6%) from its values on the whole slab in our DFT code, mostly binding more, and 0.19 eV (25%) for one adsorption.", "zero_point_terms": "They are harmonic, from the vibrations of 12 atoms at and around the reacting bonds, with all the others held. DFT's are from central differences of 0.03 Å, which soften the turning of an X–H, so that a free H₂'s or HF's reads up to about 200i cm⁻¹. "}, "known_errors": ["Where 17 saddles from the same search were set against experiments, mostly for small molecules on silicon and metals, r²SCAN+rVV10's energy from the gas was off by 0.38 eV on average (70% of their mean size), and too low in 16. Against seven measured activation energies of eliminations from silanes, halodisilanes and germanes in the gas, r²SCAN+rVV10 with zero-point terms was off by 0.18 eV on average (8%), and missed our mark on the changes between like reactions (0.28 eV off, or about 100% of their mean size). On those molecules ωB97M-V (7%) and CCSD(T) (5%) met our marks. The highest step of one atom's removal didn't predict the measured activation energies of eight whole etches of Si and SiO₂, and missed our mark. Three of those, all by halogens or their atoms, had a stage for which no path to a stable product was found, and the other five were off by 0.8 eV on average (about 80%). These checks, and any counts of repeated searches, are from calculations in our DFT code, another code. The quickest 26 of 28 steps that were searched afresh in both codes had the same sort of outcome, though in one a search found only a part of the path. Their r²SCAN+rVV10 barriers and other energies differed by a mean 0.018 eV (under 2%), and by at most 0.05 eV but for two reaction energies (0.13 and 0.28 eV), whose searches probably found different products. The other 2 weren't compared.", "In a random 44 steps with a whole barrier, a harder search from another seed moved that by a mean 0.04 eV (3%), and lowered no highest saddle by over 0.05 eV, but in two it found only a barrier 0.3 or 0.5 eV (5 or 48%) higher. Of eight with a partial or stray path, it lowered one by 1.05 eV (75% of those barriers' mean). Of 11 with no barrier, it gave a saddle in one. ", "Energies are electronic ones, extrapolated to no smearing, with no zero-point, thermal or entropy terms and no spin–orbit coupling. They hold for this slab and coverage, and the slab's size wasn't varied for this case."], "reacting_bonds": {"mechanism_searched": "The reacting Si atom gains OH, and the Ge atom from which it parts gains H.", "site_and_mechanism": "directly", "bonds_to_form": ["Si72–O77", "Ge46–H78"], "bonds_to_break": ["O77–H78", "Si72–Ge46"]}, "outcome": "One saddle was found on the path.", "values": [{"quantity": "barrier", "definition": "The energy of the saddle less that of the adsorbed complex. The path itself starts 0.21 eV above the latter, and no barrier between those two was calculated.", "eV": {"r²SCAN+rVV10": 1.16, "CCSD(T) on a cluster": 1.32, "HSE06-D3(BJ)": 1.24, "rev-vdW-DF2": 1.09, "RPBE": 1.22, "ωB97M-V on a cluster": 1.24}, "agreement": "The slab's 3 methods with dispersion span 0.15 eV, or 13% of r²SCAN+rVV10's value.", "zero_point_term_to_add_eV": {"r²SCAN+rVV10": 0.01}}, {"quantity": "saddle's energy from the gas", "definition": "The energy of the saddle less that of the reactants apart. It's negative where the saddle lies below the gas's level.", "eV": {"r²SCAN+rVV10": 0.76, "CCSD(T) on a cluster": 0.98, "HSE06-D3(BJ)": 0.87, "rev-vdW-DF2": 0.72, "RPBE": 1.06, "ωB97M-V on a cluster": 0.89}, "agreement": "The slab's 3 methods with dispersion agree on the sign, and span 0.15 eV, or 20% of r²SCAN+rVV10's value. RPBE, without dispersion, has the same sign as r²SCAN+rVV10.", "zero_point_term_to_add_eV": {"r²SCAN+rVV10": 0.09}}, {"quantity": "reverse barrier", "definition": "The energy of the saddle less that of the path's end.", "eV": {"r²SCAN+rVV10": 1.67, "CCSD(T) on a cluster": 1.87, "HSE06-D3(BJ)": 1.61, "rev-vdW-DF2": 1.5, "RPBE": 1.68, "ωB97M-V on a cluster": 1.81}, "agreement": "The slab's 3 methods with dispersion span 0.17 eV, or 10% of r²SCAN+rVV10's value.", "zero_point_term_to_add_eV": {"r²SCAN+rVV10": 0.08}}, {"quantity": "adsorption energy", "definition": "The energy of the adsorbed complex less that of the reactants apart. It's negative where the gas binds, before it reacts. Only places near the reacting sites were searched.", "eV": {"r²SCAN+rVV10": -0.39, "CCSD(T) on a cluster": -0.33, "HSE06-D3(BJ)": -0.37, "rev-vdW-DF2": -0.37, "RPBE": -0.15, "ωB97M-V on a cluster": -0.35}, "agreement": "The slab's 3 methods with dispersion agree on the sign, and span 0.02 eV, or 5% of r²SCAN+rVV10's value. RPBE, without dispersion, has the same sign as r²SCAN+rVV10.", "zero_point_term_to_add_eV": {"r²SCAN+rVV10": 0.07}}, {"quantity": "reaction energy", "definition": "The energy of the products apart less that of the reactants apart. It's negative where the step releases energy. The surface after was relaxed from this path's end, and may not be in its lowest form.", "eV": {"r²SCAN+rVV10": -0.66, "CCSD(T) on a cluster": -0.62, "HSE06-D3(BJ)": -0.44, "rev-vdW-DF2": -0.55, "RPBE": -0.77, "ωB97M-V on a cluster": -0.64}, "agreement": "The slab's 3 methods with dispersion agree on the sign, and span 0.22 eV, or 33% of r²SCAN+rVV10's value. RPBE, without dispersion, has the same sign as r²SCAN+rVV10.", "zero_point_term_to_add_eV": {"r²SCAN+rVV10": -0.01}}, {"quantity": "reaction energy before anything leaves", "definition": "The energy of the path's end less that of the reactants apart.", "eV": {"r²SCAN+rVV10": -0.91, "CCSD(T) on a cluster": -0.89, "HSE06-D3(BJ)": -0.74, "rev-vdW-DF2": -0.78, "RPBE": -0.62, "ωB97M-V on a cluster": -0.92}, "agreement": "The slab's 3 methods with dispersion agree on the sign, and span 0.17 eV, or 19% of r²SCAN+rVV10's value. RPBE, without dispersion, has the same sign as r²SCAN+rVV10.", "zero_point_term_to_add_eV": {"r²SCAN+rVV10": 0.0}}, {"quantity": "desorption energy of what leaves", "definition": "The energy of the products apart less that of the path's end. It includes the surface's relaxation afterwards, and no barrier to it was searched for.", "eV": {"r²SCAN+rVV10": 0.25, "CCSD(T) on a cluster": 0.27, "HSE06-D3(BJ)": 0.3, "rev-vdW-DF2": 0.23, "RPBE": -0.16, "ωB97M-V on a cluster": 0.28}, "agreement": "The slab's 3 methods with dispersion agree on the sign, and span 0.07 eV, or 28% of r²SCAN+rVV10's value. RPBE, without dispersion, has the opposite sign to r²SCAN+rVV10.", "zero_point_term_to_add_eV": {"r²SCAN+rVV10": -0.01}}], "rate_constants": {"about": "log₁₀ of rates in s⁻¹ over one saddle at one site, by harmonic transition-state theory. Each takes its method's energies, and r²SCAN+rVV10's quantum vibrations of the atoms that the zero-point terms cover, with those under 50 cm⁻¹ raised to that. The spread is that of the methods with dispersion. It isn't the whole error, since tunnelling, other paths, anharmonic motion and the other atoms' entropy are left out. None is given where a barrier is too low for the theory, or from a molecule that the method binds by under 3kT. They haven't been checked against measurements, and aren't rates of growth or etching.", "tables": [{"of": "From the gas over the saddle. It's for a free site and an ideal gas at 1 Torr, and holds while adsorbed molecules mostly desorb again. None is given where they would mostly fill the site.", "rates": [{"celsius": 25, "log10_per_second": {"r²SCAN+rVV10": -11.8, "CCSD(T) on a cluster": -15.5, "HSE06-D3(BJ)": -13.6, "rev-vdW-DF2": -11.1, "RPBE": -16.9, "ωB97M-V on a cluster": -13.9}, "spread_in_decades": 4.4}, {"celsius": 250, "log10_per_second": {"r²SCAN+rVV10": -5.8, "CCSD(T) on a cluster": -7.9, "HSE06-D3(BJ)": -6.8, "rev-vdW-DF2": -5.4, "RPBE": -8.7, "ωB97M-V on a cluster": -7.0}, "spread_in_decades": 2.5}, {"celsius": 600, "log10_per_second": {"r²SCAN+rVV10": -2.5, "CCSD(T) on a cluster": -3.8, "HSE06-D3(BJ)": -3.1, "rev-vdW-DF2": -2.3, "RPBE": -4.2, "ωB97M-V on a cluster": -3.2}, "spread_in_decades": 1.5}]}, {"of": "From the adsorbed complex over the saddle. The molecule can desorb instead, so this doesn't rank gases by how readily they react.", "rates": [{"celsius": 25, "log10_per_second": {"r²SCAN+rVV10": -8.2, "CCSD(T) on a cluster": -10.9, "HSE06-D3(BJ)": -9.6, "rev-vdW-DF2": -7.1, "RPBE": -9.2, "ωB97M-V on a cluster": -9.5}, "spread_in_decades": 3.8}, {"celsius": 250, "log10_per_second": {"r²SCAN+rVV10": 0.1, "CCSD(T) on a cluster": -1.4, "HSE06-D3(BJ)": -0.7, "rev-vdW-DF2": 0.7, "RPBE": null, "ωB97M-V on a cluster": -0.7}, "spread_in_decades": 2.1}, {"celsius": 600, "log10_per_second": {"r²SCAN+rVV10": 4.5, "CCSD(T) on a cluster": 3.6, "HSE06-D3(BJ)": 4.0, "rev-vdW-DF2": 4.9, "RPBE": null, "ωB97M-V on a cluster": 4.0}, "spread_in_decades": 1.3}]}, {"of": "Backwards from the path's end over the saddle. The molecule can desorb instead, so this doesn't rank gases by how readily they react.", "rates": [{"celsius": 25, "log10_per_second": {"r²SCAN+rVV10": -17.8, "CCSD(T) on a cluster": -21.2, "HSE06-D3(BJ)": -16.8, "rev-vdW-DF2": -14.9, "RPBE": null, "ωB97M-V on a cluster": -20.2}, "spread_in_decades": 6.3}, {"celsius": 250, "log10_per_second": {"r²SCAN+rVV10": -5.2, "CCSD(T) on a cluster": -7.1, "HSE06-D3(BJ)": -4.6, "rev-vdW-DF2": -3.5, "RPBE": null, "ωB97M-V on a cluster": -6.5}, "spread_in_decades": 3.6}, {"celsius": 600, "log10_per_second": {"r²SCAN+rVV10": 1.6, "CCSD(T) on a cluster": 0.4, "HSE06-D3(BJ)": 1.9, "rev-vdW-DF2": null, "RPBE": null, "ωB97M-V on a cluster": 0.8}}]}]}, "notes": ["A separate search over sites and conformers found no product of this equation alone that lies more than 0.05 eV below this path's."], "states": {"about": "All of these are r²SCAN+rVV10's, unless a key names another method. An atom's number is its place in the cell, and a bonded neighbour is any atom within about 1.3 times the sum of the covalent radii, which at a saddle can be a mere contact. Energies count from the surface before the step, with any arriving gas far away. An imaginary wavenumber is from DFT's curvature along a direction that the optimiser's model gave, so its size is roughly a lower limit. Stiff vibrations are the harmonic ones above 1300 cm⁻¹, of the atoms around the reacting bonds alone. A slab's gap and edges are those of the whole thin slab at its k-points, surface states and underside included, so they aren't the material's own. Those points omit Γ, so they can overstate even the slab's gap, and serve only to compare states. Where a molecule has no bound empty level, its LUMO is a state of its box. The dipole is the whole cell's, and is positive where its positive end is on top. Bader's charges are left out where their basins were doubtful, and on a slab with covalent bonds between like atoms, where their signs can mislead. Hirshfeld's are on another scale, and are usually several times smaller. ", "in_order": [{"state": "the surface before the step", "is": "a minimum", "lengths_Å": {"Si72–Ge46": 2.38}, "stiff_vibrations_per_cm": [2177, 2225, 3753], "bonded_neighbours_Å": {"Ge46": "Si72 2.38, Ge39 2.44, Ge40 2.44, Ge37 2.45", "Si72": "H73 1.48, H74 1.49, O75 1.65, Ge46 2.38"}, "hirshfeld_charges_e": {"Ge46": -0.01, "Si72": 0.31}, "gap_eV": {"r²SCAN+rVV10": 1.48, "HSE06-D3(BJ)": 1.82}, "band_edges_from_the_vacuum_eV": {"r²SCAN+rVV10": {"highest_filled": -4.84, "lowest_empty": -3.36}, "HSE06-D3(BJ)": {"highest_filled": -5.03, "lowest_empty": -3.21}}, "dipole_e_Å": -0.11}, {"state": "the arriving gas", "is": "a molecule of H₂O", "lengths_Å": {"O77–H78": 0.96}, "stiff_vibrations_per_cm": [1629, 3778, 3882], "bonded_neighbours_Å": {"O77": "H78 0.96, H79 0.96", "H78": "O77 0.96"}, "hirshfeld_charges_e": {"O77": -0.31, "H78": 0.15}, "homo_lumo_gap_eV": {"r²SCAN+rVV10": 7.19, "HSE06-D3(BJ)": 7.95}}, {"state": "the adsorbed complex", "is": "a minimum off the path, the lowest that was found with the gas whole, which may lie at another site", "energy_eV": -0.39, "lengths_Å": {"O77–H78": 0.97, "O77–H76": 1.79, "H78–H71": 1.85}, "stiff_vibrations_per_cm": [1622, 2161, 2209, 3463, 3666, 3827], "bonded_neighbours_Å": {"H71": "Ge54 1.57", "H76": "O75 0.98", "O77": "H79 0.96, H78 0.97", "H78": "O77 0.97"}, "hirshfeld_charges_e": {"H71": -0.07, "H76": 0.11, "O77": -0.23, "H78": 0.13}, "gap_eV": {"r²SCAN+rVV10": 1.48, "HSE06-D3(BJ)": 1.81}, "dipole_e_Å": 0.13}, {"state": "the path's start", "is": "a minimum", "energy_eV": -0.18, "lengths_Å": {"Si72–O77": 3.0, "Ge46–H78": 3.99, "O77–H78": 0.97, "Si72–Ge46": 2.4}}, {"state": "the saddle", "is": "a saddle", "energy_eV": 0.76, "lengths_Å": {"Si72–O77": 1.83, "Ge46–H78": 2.34, "O77–H78": 1.0, "Si72–Ge46": 3.0}, "angles_deg": {"H78–O77–Si72": 109, "Ge46–Si72–O77": 74, "O77–H78–Ge46": 126, "Si72–Ge46–H78": 50}, "stiff_vibrations_per_cm": [1446, 2219, 2258, 3098, 3641, 3714], "bonded_neighbours_Å": {"Ge46": "Ge37 2.46, Ge39 2.46, Ge40 2.48", "Si72": "H74 1.47, H73 1.48, O75 1.62, O77 1.83", "O77": "H79 0.97, H78 1.00, Si72 1.83", "H78": "O77 1.00"}, "hirshfeld_charges_e": {"Ge46": -0.08, "Si72": 0.41, "O77": -0.11, "H78": 0.13}, "gap_eV": {"r²SCAN+rVV10": 1.46, "HSE06-D3(BJ)": 1.79}, "dipole_e_Å": 0.36}, {"state": "the path's end", "is": "a minimum", "energy_eV": -0.91, "lengths_Å": {"Si72–O77": 1.64, "Ge46–H78": 1.54, "O77–H78": 2.78, "Si72–Ge46": 4.38}, "stiff_vibrations_per_cm": [2063, 2237, 2248, 3787, 3822], "bonded_neighbours_Å": {"Ge46": "H78 1.54, Ge37 2.44, Ge40 2.44, Ge39 2.44", "Si72": "H73 1.48, H74 1.48, O75 1.64, O77 1.64", "O77": "H79 0.96, Si72 1.64", "H78": "Ge46 1.54"}, "hirshfeld_charges_e": {"Ge46": 0.06, "Si72": 0.43, "O77": -0.29, "H78": -0.06}, "gap_eV": {"r²SCAN+rVV10": 1.49, "HSE06-D3(BJ)": 1.82}, "dipole_e_Å": -0.17}, {"state": "the surface after the step", "is": "a minimum", "lengths_Å": {"Ge46–H78": 1.54}, "stiff_vibrations_per_cm": [2038], "bonded_neighbours_Å": {"Ge46": "H78 1.54, Ge39 2.44, Ge40 2.44, Ge37 2.44", "H78": "Ge46 1.54"}, "hirshfeld_charges_e": {"Ge46": 0.05, "H78": -0.06}, "gap_eV": {"r²SCAN+rVV10": 1.49, "HSE06-D3(BJ)": 1.82}, "band_edges_from_the_vacuum_eV": {"r²SCAN+rVV10": {"highest_filled": -4.69, "lowest_empty": -3.2}, "HSE06-D3(BJ)": {"highest_filled": -4.87, "lowest_empty": -3.05}}, "dipole_e_Å": 0.0}, {"state": "the leaving gas", "is": "a molecule of SiH₄O₂", "lengths_Å": {"Si72–O77": 1.64}, "stiff_vibrations_per_cm": [2245, 2248, 3847, 3851], "bonded_neighbours_Å": {"Si72": "H74 1.48, H73 1.48, O75 1.64, O77 1.64", "O77": "H79 0.96, Si72 1.64"}, "hirshfeld_charges_e": {"Si72": 0.44, "O77": -0.31}, "homo_lumo_gap_eV": {"r²SCAN+rVV10": 7.33, "HSE06-D3(BJ)": 7.86}}]}, "structures": {"about": "Positions in Å of the reacting groups and the atoms that hold them, with the vacuum along +z. The minima and saddles are r²SCAN+rVV10's. The slab is periodic in its plane, so two bonded atoms may be printed a cell apart.", "the path's start": "Ge37 2.04 8.08 14.07; Ge39 4.00 4.64 14.07; Ge40 5.99 8.09 14.12; Ge46 4.01 6.92 14.95; Si72 3.66 6.76 17.31; H73 4.69 5.94 17.97; H74 3.55 8.11 17.91; O75 2.26 5.91 17.54; H76 1.44 6.29 17.20; O77 6.24 8.22 17.81; H78 7.01 7.75 17.45; H79 6.23 7.99 18.74", "the saddle": "Ge37 2.07 8.06 14.08; Ge39 4.01 4.69 14.06; Ge40 5.92 8.04 14.05; Ge46 3.98 6.91 15.11; Si72 3.85 6.86 18.11; H73 4.18 6.93 19.55; H74 2.89 7.93 17.82; O75 3.54 5.28 17.96; H76 3.28 4.94 17.10; O77 5.53 7.46 17.68; H78 5.64 7.43 16.69; H79 6.30 7.08 18.13", "the path's end": "Ge37 2.00 8.08 14.05; Ge39 4.01 4.62 14.07; Ge40 6.01 8.08 14.08; Ge46 4.00 6.93 14.85; Si72 4.83 5.46 18.89; H73 5.37 4.97 20.17; H74 4.03 6.69 19.05; O75 3.93 4.21 18.33; H76 3.44 4.32 17.51; O77 6.05 5.90 17.87; H78 3.94 6.95 16.39; H79 6.77 5.28 17.75"}, "run_times": ["relaxations with the learned potential PET-MAD and D3(BJ) (76 atoms): 62 s on 8 vCPUs (AMD EPYC).", "search for the step's paths with the learned potential PET-MAD and D3(BJ) (79 atoms): 3,628 s on 16 vCPUs (AMD EPYC).", "starts for a second search with the learned potential PET-MAD and D3(BJ) (79 atoms): 211 s on 8 vCPUs (Intel Xeon).", "searches for saddles and their ends with a learned potential, and not DFT (79 atoms): 74 s on one shared H100.", "search for the lowest product with the learned potential PET-MAD and D3(BJ) (79 atoms): 121 s on 16 vCPUs (Intel Xeon).", "first guesses at the step's saddles with the learned potential PET-MAD and D3(BJ) (79 atoms): 213 s on 16 vCPUs (AMD EPYC).", "relaxations with a learned potential, and not DFT (72 atoms): 19 s on one shared H100.", "checks of the proposed structures with the learned potential PET-MAD and D3(BJ) (79 atoms): 35 s on 8 vCPUs (AMD EPYC).", "single points of a molecule or a capped cluster in HSE06-D3(BJ), ωB97M-V, r²SCAN+rVV10, in a triple-zeta basis, in PySCF, 7 runs (3 to 21 atoms): 12 to 192 s each on 8 vCPUs (AMD EPYC, Intel Xeon).", "CCSD(T) of a molecule or a capped cluster in a triple-zeta basis, with MP2 in a quadruple-zeta one, in PySCF, 5 runs (14 to 21 atoms): 314 to 3,072 s each on 16 vCPUs (AMD EPYC).", "CCSD(T) of a molecule or a capped cluster in a triple-zeta basis, with MP2 in a quadruple-zeta one, in PySCF, 2 runs (3 to 7 atoms): 6 to 16 s each on 8 vCPUs (AMD EPYC, Intel Xeon)."]}